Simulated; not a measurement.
{"formula": "Sr3Cu11", "space_group": "Immm", "property": "electric field gradients and quadrupole couplings", "method": {"name": "r²SCAN", "program": "dft", "known_error": "In our tests on 74 crystals, 83 quadrupole couplings of various elements lay typically 10% from the measured ones, and within 25% four times in five, though small ones can be far off."}, "notes": ["The gradients are for atoms at rest. Vzz is the tensor's principal value of largest size. A coupling is the size of eQVzz/h, for the isotope's tabulated quadrupole moment Q (Stone, IAEA, INDC(NDS)-0833, 2021). A site's number counts its element's sites in the structure's order."], "caution": "Some of these results are doubtful; see the notes after them.", "structure": {"cell": {"a": 4.127, "b": 9.978, "c": 12.256}, "sites": [["Sr", "2a", 0, 0, 0], ["Sr", "4i", 0, 0, 0.307], ["Cu", "2d", 0.5, 0, 0.5], ["Cu", "4h", 0, 0.2218, 0.5], ["Cu", "8l", 0, 0.2831, 0.1038], ["Cu", "8l", 0, 0.2938, 0.3044]], "relaxed_in": "r²SCAN", "starting_structure": "a guess, made by putting other elements into a known structure and scaling its cell"}, "values": {"sites": {"Sr1": {"Vzz_1e21_V_per_m2": -8.0, "asymmetry": 0.3, "isotope": "87Sr", "quadrupole_coupling_size_MHz": 59.0, "highest_NQR_line_MHz": 9.76}, "Sr2": {"Vzz_1e21_V_per_m2": -5.12, "asymmetry": 0.79, "isotope": "87Sr", "quadrupole_coupling_size_MHz": 37.8, "highest_NQR_line_MHz": 5.97}, "Cu1": {"Vzz_1e21_V_per_m2": -6.03, "asymmetry": 0.22, "Vzz_axis": "along b", "isotope": "63Cu", "quadrupole_coupling_size_MHz": 32.1, "highest_NQR_line_MHz": 16.2}, "Cu2": {"Vzz_1e21_V_per_m2": 3.52, "asymmetry": 0.19, "Vzz_axis": "along b", "isotope": "63Cu", "quadrupole_coupling_size_MHz": 18.7, "highest_NQR_line_MHz": 9.4}, "Cu3": {"Vzz_1e21_V_per_m2": 5.09, "asymmetry": 0.25, "Vzz_axis": "at 80° to its shortest bond (to Cu)", "isotope": "63Cu", "quadrupole_coupling_size_MHz": 27.1, "highest_NQR_line_MHz": 13.7}, "Cu4": {"Vzz_1e21_V_per_m2": 5.73, "asymmetry": 0.18, "Vzz_axis": "along b", "isotope": "63Cu", "quadrupole_coupling_size_MHz": 30.5, "highest_NQR_line_MHz": 15.3}}}, "ground_state": {"method": "r²SCAN", "program": "dft", "energy_above_hull_meV_per_atom": 40, "magnetic_order": "none"}, "notes_on_the_results": {"notes": ["By Löwdin's projections, Cu1's d orbitals hold 9.80 electrons, and dxy + dx²−y² − (dxz + dyz)/2 − dz² is +0.02, with z along the axis of Vzz; Cu3's d orbitals hold 9.78 electrons, and dxy + dx²−y² − (dxz + dyz)/2 − dz² is −0.02, with z along the axis of Vzz; Cu4's d orbitals hold 9.79 electrons, and dxy + dx²−y² − (dxz + dyz)/2 − dz² is −0.02, with z along the axis of Vzz. These counts move charge from anions to cations, so they compare only between sites with like neighbours, and to about 0.03 electron. A positive imbalance makes Vzz more positive, but uneven p orbitals, which aren't counted, often outweigh it.", "At Sr1 and Sr2, a coarser mesh of k-points may change the gradient by up to a quarter, or by 0.04 × 10²¹ V/m² where it is small.", "The remaining notes are on the crystal's structure and ground state.", "The crystal's relaxation moved far from the starting structure."]}, "run_times": {"this_property": ["r²SCAN single point with electric field gradients, 2 runs (14 atoms): 15 s (375 k-points) and 41 s (768 k-points) on 16 vCPUs.", "r²SCAN single point (14 atoms, 375 k-points): 17 s on 16 vCPUs (AMD EPYC).", "Together these used 19 vCPU-minutes."]}}